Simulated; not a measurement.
{"formula": "BaSb2Se4", "space_group": "Cmcm", "property": "band gap", "method": {"name": "HSE06, without phonons or spin–orbit coupling, but for the values that name the coupling", "program": "dft", "known_error": "In our tests on 27 semiconductors to which it gave under 1 eV, HSE06 missed the measured gap by 0.2 eV on average."}, "notes": ["The change that spin–orbit coupling makes to the gap is from HSE06 made self-consistent with it.", "In our tests on 16 gaps under 4 eV, HSE06 with the coupling was 0.2 eV narrower than measured on average, and it can be 1 eV narrower in an ionic crystal.", "Coordinates of k are in the reciprocal axes of the conventional cell.", "The remaining notes are on the crystal's structure and ground state.", "The ground state's two gaps alone don't show whether spin–orbit coupling has inverted the bands."], "caution": "Some of these results are doubtful; see the notes after them.", "values": {"band_gap_eV": 0.41, "gap_type": "direct", "valence_top_at": "zone-boundary point k = (0, 1, 0)", "conduction_bottom_at": "zone-boundary point k = (0, 1, 0)", "least_direct_gap_eV": 0.41, "band_gap_with_spin_orbit_eV": 0.27, "least_direct_gap_with_spin_orbit_eV": 0.27}, "structure": {"cell": {"a": 4.198, "b": 13.592, "c": 14.225}, "sites": [["Ba", "4c", 0, 0.1084, 0.25], ["Sb", "8f", 0, 0.3657, 0.0673], ["Se", "4a", 0, 0, 0], ["Se", "4c", 0, 0.4334, 0.25], ["Se", "8f", 0, 0.2676, 0.6121]], "relaxed_in": "r²SCAN+rVV10", "starting_structure": "a calculated one from the Alexandria database"}, "ground_state": {"method": "r²SCAN+rVV10", "program": "dft", "energy_above_hull_meV_per_atom": 77, "band_gap_eV": 0.23, "band_gap_with_spin_orbit_eV": 0.11, "magnetic_order": "none"}, "notes_on_the_results": {"notes": ["In so narrow a gap the coupling may have inverted the bands, which this calculation doesn't check.", "The remaining notes are on the crystal's structure and ground state.", "The crystal lies 77 meV per atom above another structure of this formula, a measured one (COD 7222959) in space group P2_1/c."]}, "run_times": {"this_property": ["HSE06 single point with band energies, 2 runs (14 atoms, 40 k-points, bands at 4 k-points): 27 to 45 s each on 32 vCPUs (AMD EPYC).", "HSE06 single point with band energies, 4 runs (14 atoms): from 16 s (12 k-points, bands at 3 k-points) to 37 s (24 k-points, bands at 4 k-points) on 16 vCPUs (AMD EPYC), summing to 1.7 min.", "HSE06+SOC single point (14 atoms, 24 k-points): 2.2 min on 32 vCPUs (AMD EPYC).", "HSE06+SOC single point with band energies, 2 runs (14 atoms, 24 k-points, bands at 4 k-points): 4.0 to 4.1 min each on 32 vCPUs (AMD EPYC).", "Together these used 6.6 vCPU-hours."]}}